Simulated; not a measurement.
{"formula": "RbNaMgTe2", "space_group": "I-4m2", "property": "spin–orbit splittings at the band edges", "method": {"name": "r²SCAN with spin–orbit coupling", "program": "dft", "known_error": "In our tests on 11 semiconductors with no atom heavier than tellurium, r²SCAN's split-off energies were typically 5% under the measured ones (in Carrier and Wei, arXiv:cond-mat/0403409), while its gaps are usually too narrow, and its spin splittings have had only one test against measurement (Sakano et al., arXiv:1205.3005)."}, "notes": ["The bands, and so the gap, were made self-consistent with spin–orbit coupling, with no atom moved.", "Coordinates of k are in the reciprocal axes of the conventional cell.", "The remaining notes are on the crystal's structure and ground state.", "The gap in r²SCAN+rVV10 is typically 20 to 30% too narrow, by our tests.", "With spin–orbit coupling a gap in r²SCAN+rVV10 is usually too narrow, so it needn't be nearer the real one than the gap without."], "structure": {"cell": {"a": 4.733, "c": 15.285}, "sites": [["Rb", "2a", 0, 0, 0], ["Na", "2c", 0, 0.5, 0.25], ["Mg", "2d", 0, 0.5, 0.75], ["Te", "4e", 0, 0, 0.3611]], "relaxed_in": "r²SCAN+rVV10", "starting_structure": "a calculated one from the Alexandria database"}, "values": {"r²SCAN_gap_without_the_coupling_eV": 2.46, "r²SCAN_gap_with_the_coupling_eV": 2.33, "valence_top_at": "near k = (0.14, 0.14, 0)", "conduction_bottom_at": "Γ", "valence_spin_splitting_meV": 130, "conduction_spin_splitting_meV": 0, "conduction_spin_splitting_coefficient_α_eV_Å": 0.08}, "ground_state": {"method": "r²SCAN+rVV10", "program": "dft", "energy_above_hull_meV_per_atom": 44, "magnetic_order": "none"}, "notes_on_the_results": {"notes": ["Without the coupling, neither edge is a threefold level that lies clear of the other bands, so no split-off energy is given.", "Spins at the valence edge: the band's two branches lie 130 meV apart. The edge is a valley away from the k-points at which time reversal makes them meet, so it has no linear coefficient. Of such points the band comes nearest to the edge at Γ, 66 meV lower, near which its branches part by 2αk, with α of 0.32 eV Å across [0 0 1] and next to nothing along it.", "Spins at the conduction edge: the band's two branches lie within 1 meV of each other. Near Γ they part by 2αk, with a linear coefficient α of 0.08 eV Å across [0 0 1] and next to nothing along it. The spins turn the opposite way to k as k goes round the point, in Dresselhaus's pattern. Their component along any one axis makes up at most 50% of their squared length, with each direction of k weighted by its splitting squared. Rashba's pattern makes up 0% of the spins' squared length, with the same weights."]}, "run_times": {"this_property": ["r²SCAN single point, 2 runs (5 atoms): 8 s (75 k-points) and 12 s (243 k-points) on 4 vCPUs (Intel Xeon).", "r²SCAN single point with band energies, 2 runs (5 atoms, 75 k-points): 9 s (bands at 10 k-points) and 12 s (bands at 39 k-points) on 4 vCPUs (Intel Xeon).", "r²SCAN+SOC single point with band energies (5 atoms, 75 k-points, with a search for the band edges over many further k-points): 16 s on 16 vCPUs (Intel Xeon).", "Together these used 7.0 vCPU-minutes."]}}